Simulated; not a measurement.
{"formula": "C38H22Br2N2O6Zn", "space_group": "P-1", "property": "electric field gradients and quadrupole couplings", "method": {"name": "r²SCAN+rVV10", "program": "dft", "known_error": "In our tests on 74 crystals, 83 quadrupole couplings of various elements lay typically 10% from the measured ones, and within 25% four times in five, though small ones can be far off."}, "notes": ["The gradients are for atoms at rest. Vzz is the tensor's principal value of largest size. A coupling is the size of eQVzz/h, for the isotope's tabulated quadrupole moment Q (Stone, IAEA, INDC(NDS)-0833, 2021). A site's number counts its element's sites in the structure's order.", "Our tests had no ²H, and no ¹⁴N in a molecule. Where water or a CH₃, NH₃ or NH₄ group turns, a measured coupling is an average, and can be far smaller."], "caution": "Some of these results are doubtful; see the notes after them.", "values": {"sites": {"N": {"Vzz_1e21_V_per_m2": -7.34, "asymmetry": 0.22, "isotope": "14N", "quadrupole_coupling_size_MHz": 3.63, "highest_NQR_line_MHz": 2.92}, "H1": {"Vzz_1e21_V_per_m2": 2.85, "asymmetry": 0.07, "isotope": "2H", "quadrupole_coupling_size_MHz": 0.197, "highest_NQR_line_MHz": 0.151}, "H2": {"Vzz_1e21_V_per_m2": 2.9, "asymmetry": 0.03, "isotope": "2H", "quadrupole_coupling_size_MHz": 0.2, "highest_NQR_line_MHz": 0.152}, "H3": {"Vzz_1e21_V_per_m2": 2.84, "asymmetry": 0.06, "isotope": "2H", "quadrupole_coupling_size_MHz": 0.196, "highest_NQR_line_MHz": 0.15}, "H4": {"Vzz_1e21_V_per_m2": 2.86, "asymmetry": 0.08, "isotope": "2H", "quadrupole_coupling_size_MHz": 0.198, "highest_NQR_line_MHz": 0.152}, "H5": {"Vzz_1e21_V_per_m2": 2.85, "asymmetry": 0.04, "isotope": "2H", "quadrupole_coupling_size_MHz": 0.197, "highest_NQR_line_MHz": 0.149}, "H6": {"Vzz_1e21_V_per_m2": 2.92, "asymmetry": 0.06, "isotope": "2H", "quadrupole_coupling_size_MHz": 0.202, "highest_NQR_line_MHz": 0.154}, "H7": {"Vzz_1e21_V_per_m2": 2.89, "asymmetry": 0.04, "isotope": "2H", "quadrupole_coupling_size_MHz": 0.199, "highest_NQR_line_MHz": 0.152}, "H8": {"Vzz_1e21_V_per_m2": 2.9, "asymmetry": 0.05, "isotope": "2H", "quadrupole_coupling_size_MHz": 0.2, "highest_NQR_line_MHz": 0.153}, "H9": {"Vzz_1e21_V_per_m2": 2.84, "asymmetry": 0.06, "isotope": "2H", "quadrupole_coupling_size_MHz": 0.196, "highest_NQR_line_MHz": 0.15}, "H10": {"Vzz_1e21_V_per_m2": 2.88, "asymmetry": 0.04, "isotope": "2H", "quadrupole_coupling_size_MHz": 0.199, "highest_NQR_line_MHz": 0.151}, "H11": {"Vzz_1e21_V_per_m2": 2.88, "asymmetry": 0.07, "isotope": "2H", "quadrupole_coupling_size_MHz": 0.199, "highest_NQR_line_MHz": 0.153}, "Zn": {"Vzz_1e21_V_per_m2": 4.59, "asymmetry": 0.52, "isotope": "67Zn", "quadrupole_coupling_size_MHz": 13.5, "highest_NQR_line_MHz": 3.87}, "C1": {"Vzz_1e21_V_per_m2": 3.22, "asymmetry": 0.57}, "C2": {"Vzz_1e21_V_per_m2": 2.1, "asymmetry": 0.16}, "C3": {"Vzz_1e21_V_per_m2": 4.12, "asymmetry": 0.46}, "C4": {"Vzz_1e21_V_per_m2": 0.88, "asymmetry": 0.26}, "C5": {"Vzz_1e21_V_per_m2": -3.83, "asymmetry": 0.36}, "C6": {"Vzz_1e21_V_per_m2": 3.26, "asymmetry": 0.1}, "C7": {"Vzz_1e21_V_per_m2": 2.71, "asymmetry": 0.35}, "C8": {"Vzz_1e21_V_per_m2": 2.65, "asymmetry": 0.33}, "C9": {"Vzz_1e21_V_per_m2": 2.33, "asymmetry": 0.35}, "C10": {"Vzz_1e21_V_per_m2": 3.57, "asymmetry": 0.03}, "C11": {"Vzz_1e21_V_per_m2": 2.63, "asymmetry": 0.25}, "C12": {"Vzz_1e21_V_per_m2": 4.57, "asymmetry": 0.18}, "C13": {"Vzz_1e21_V_per_m2": 2.92, "asymmetry": 0.76}, "C14": {"Vzz_1e21_V_per_m2": 3.37, "asymmetry": 0.07}, "C15": {"Vzz_1e21_V_per_m2": 3.4, "asymmetry": 0.09}, "C16": {"Vzz_1e21_V_per_m2": 4.04, "asymmetry": 0.04}, "C17": {"Vzz_1e21_V_per_m2": 3.22, "asymmetry": 0.77}, "C18": {"Vzz_1e21_V_per_m2": 3.27, "asymmetry": 0.02}, "C19": {"Vzz_1e21_V_per_m2": 2.96, "asymmetry": 0.09}, "O1": {"Vzz_1e21_V_per_m2": -13.0, "asymmetry": 0.85, "isotope": "17O", "quadrupole_coupling_size_MHz": 8.03, "highest_NQR_line_MHz": 2.18}, "O2": {"Vzz_1e21_V_per_m2": -15.3, "asymmetry": 0.28, "isotope": "17O", "quadrupole_coupling_size_MHz": 9.44, "highest_NQR_line_MHz": 2.79}, "O3": {"Vzz_1e21_V_per_m2": -17.5, "asymmetry": 0.21, "isotope": "17O", "quadrupole_coupling_size_MHz": 10.8, "highest_NQR_line_MHz": 3.23}, "Br": {"Vzz_1e21_V_per_m2": 72.6, "asymmetry": 0.09, "Vzz_axis": "towards a neighbouring C", "isotope": "79Br", "quadrupole_coupling_size_MHz": 542, "highest_NQR_line_MHz": 271}}}, "structure": {"cell": {"a": 7.86, "b": 9.475, "c": 11.017, "alpha": 106.05, "beta": 103.69, "gamma": 98.89}, "sites": [["N", "2i", 0.274, 0.1148, 0.0276], ["H", "2i", 0.0218, 0.3426, 0.388], ["H", "2i", 0.1044, 0.5968, 0.0556], ["H", "2i", 0.1969, 0.3756, 0.1084], ["H", "2i", 0.2044, 0.1599, 0.8521], ["H", "2i", 0.2313, 0.7116, 0.9376], ["H", "2i", 0.3066, 0.148, 0.6607], ["H", "2i", 0.3096, 0.8138, 0.7667], ["H", "2i", 0.3551, 0.4021, 0.3384], ["H", "2i", 0.3726, 0.0797, 0.2057], ["H", "2i", 0.4077, 0.6471, 0.5183], ["H", "2i", 0.4839, 0.7186, 0.1302], ["Zn", "1a", 0, 0, 0], ["C", "2i", 0.0706, 0.1259, 0.2965], ["C", "2i", 0.0778, 0.2511, 0.4082], ["C", "2i", 0.1395, 0.8697, 0.2201], ["C", "2i", 0.1432, 0.0026, 0.3239], ["C", "2i", 0.1628, 0.2578, 0.5339], ["C", "2i", 0.17, 0.6049, 0.1561], ["C", "2i", 0.199, 0.7419, 0.2558], ["C", "2i", 0.2255, 0.0158, 0.4575], ["C", "2i", 0.2377, 0.1415, 0.5613], ["C", "2i", 0.2239, 0.4828, 0.1858], ["C", "2i", 0.2837, 0.7551, 0.3867], ["C", "2i", 0.311, 0.8977, 0.493], ["C", "2i", 0.3157, 0.1703, 0.9362], ["C", "2i", 0.312, 0.4976, 0.316], ["C", "2i", 0.3418, 0.6332, 0.4161], ["C", "2i", 0.3706, 0.7567, 0.9464], ["C", "2i", 0.4084, 0.1243, 0.1324], ["C", "2i", 0.4128, 0.814, 0.8515], ["C", "2i", 0.4902, 0.2371, 0.9461], ["O", "2i", 0.0034, 0.1333, 0.1819], ["O", "2i", 0.0869, 0.8529, 0.0992], ["O", "2i", 0.4009, 0.9186, 0.6066], ["Br", "2i", 0.1939, 0.4349, 0.6783]], "relaxed_in": "r²SCAN+rVV10", "starting_structure": "a measured one from the Crystallography Open Database"}, "ground_state": {"method": "r²SCAN+rVV10", "program": "dft", "energy_above_hull_meV_per_atom": 263, "magnetic_order": "none"}, "notes_on_the_results": {"notes": ["By Löwdin's projections, Br's p orbital along the axis of Vzz holds 1.20 electrons, and the two across it 1.94 each on average. These counts move charge from anions to cations, so they compare only between sites with like neighbours, and to about 0.03 electron. In our tests such counts followed large changes of a gradient, but not always those of about 10%.", "Where the asymmetry is near 1, Vzz's sign and axis say little.", "The remaining notes are on the crystal's structure and ground state.", "Its volume ends 6% smaller than in the measured structure from which it began. The calculation leaves out thermal and zero-point expansion.", "In our tests on crystals of molecules, so narrow a gap in r²SCAN+rVV10 was typically 25 to 40% narrower than HSE06's, which may itself be too narrow."]}, "run_times": {"this_property": ["r²SCAN+rVV10 single point with electric field gradients (71 atoms, 60 k-points): 36 s on 16 vCPUs (AMD EPYC).", "r²SCAN+rVV10 single point (71 atoms, 60 k-points): 53 s on 16 vCPUs (AMD EPYC).", "Together these used 24 vCPU-minutes."]}}